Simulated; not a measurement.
{"formula": "Fe7Ir", "space_group": "Im-3m", "property": "magnetocrystalline anisotropy and orbital moments", "method": {"name": "r²SCAN with spin–orbit coupling, by second variation with a local stand-in for r²SCAN's exchange–correlation kernel in the spins' response", "program": "dft", "known_error": "We haven't tested its orbital moments against measurements."}, "notes": ["Orbital moments are means over a site's atoms, within atomic spheres, in second variation, and positive where parallel to the atom's spin.", "The finest k-mesh has 512 points, with 65 empty bands and a smearing of 0.1 eV.", "An element's sites are numbered as they come in the structure.", "The remaining notes are on the crystal's structure and ground state.", "The magnetic orders were compared without spin–orbit coupling, which is strong on Ir, and can change which is lowest.", "r²SCAN can give a metal moments that are too large, or that the real one lacks, and can choose the wrong order."], "structure": {"cell": {"a": 5.806}, "sites": [["Fe", "6b", 0, 0.5, 0.5], ["Fe", "8c", 0.25, 0.25, 0.25], ["Ir", "2a", 0, 0, 0]], "relaxed_in": "r²SCAN", "starting_structure": "a calculated one, made by putting other elements into a structure from the Materials Project or the Crystallography Open Database and relaxing it with the learned potential PET-OMat"}, "values": {"anisotropy_constant_MJ_per_m3": null, "spin_magnetisation_T": 2.36, "orbital_moments_μB": {"spins along a": {"Fe1": 0.047, "Fe2": 0.065, "Ir": 0.035}}}, "ground_state": {"method": "r²SCAN", "program": "dft", "energy_above_hull_meV_per_atom": 0, "magnetic_order": "ferromagnetic"}, "notes_on_the_results": {"notes": ["Spin–orbit coupling is added to the collinear state by second variation. In r²SCAN the spin moments within atomic spheres are Fe1 2.83, Fe2 2.91, Ir 0.71 μB.", "The crystal and its order are cubic, so to second order in the coupling no direction is favoured. The fourth-order constant that is left isn't calculated. In a metal it is usually some hundredths of a MJ/m³, but can be much more where an atom has a large orbital moment."]}, "run_times": {"this_property": ["r²SCAN single point with force-theorem magnetic anisotropy (8 atoms, 8×8×8 k-mesh, spin-polarised): 40 s on 4 vCPUs (AMD EPYC)."]}}